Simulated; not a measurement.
{"formula": "Pb6Sb2O13", "space_group": "Imm2", "property": "relaxed structure and formation energy", "method": {"name": "r²SCAN", "program": "dft", "known_error": "On oxides and halides in our tests, it missed measured formation enthalpies by 0.07 eV per atom and volumes by 1% on average. Its competing phases and elements may have used any of our builds. Put on one zero, their energies agreed within 0.13 meV per atom in nine of ten, but about one magnetic run in fifty ended in another state."}, "notes": ["A learned potential took the relaxation's first steps, and DFT finished it. No distortion of lower symmetry was looked for, except any that an order of spins or orbitals brings, so the crystal may be unstable against one.", "The values with spin–orbit coupling rest on a further run, with no atom moved. All the others leave it out. In our tests on four compounds of Pb, formation energies lay 0.12 eV per atom below measured enthalpies on average without the coupling, and 0.03 below with it.", "The hull is built from a list of measured and predicted phases of these elements, in the same method. Most of those were relaxed by a learned potential and then loosely by DFT, which in a few left the potential's cell as it was.", "Without spin–orbit coupling, which lowers free atoms of Tl, Pb, Bi and Po, the cohesive energy is too high.", "A label such as Pb1 counts that element's sites, in the structure's order.", "The formation energy is relative to fcc Pb, rhombohedral Sb and O₂ molecules.", "Our list of phases has no other structure of this formula, so none was compared.", "The gap in r²SCAN is typically 20 to 30% too narrow, by our tests."], "values": {"formation_energy_eV_per_atom": -1.35, "energy_above_hull_meV_per_atom": 0, "cohesive_energy_eV_per_atom": 4.16, "band_gap_eV": 1.61, "gap_is_direct": false, "least_direct_gap_eV": 1.75, "density_g_per_cm3": 8.97, "volume_Å3_per_atom": 14.93, "magnetic_order": "none", "formation_energy_with_spin_orbit_eV_per_atom": -1.262, "band_gap_with_spin_orbit_eV": 1.54, "least_direct_gap_with_spin_orbit_eV": 1.68, "dimensions_of_bonding": 3, "is_polar": true, "nearest_neighbours_Å": {"Sb–O": 1.98, "Pb–O": 2.13}, "neighbours": {"Pb1": "6 O at 2.13 to 2.20 Å [PbO₆ octahedron, angles 83 to 97°]", "Pb2": "7 O (1 at 2.30 and 6 at 2.62 to 2.82 Å)", "Pb3": "7 O at 2.35 to 2.74 Å", "Sb": "6 O at 1.98 to 2.02 Å [SbO₆ octahedron, angles 86 to 94°]", "O1 and O4": "2 Sb at 2.00 to 2.02 Å (144° apart) and 2 Pb at 2.81 to 2.82 Å", "O2": "4 Pb (2 at 2.30 and 2 at 2.35 Å)", "O3 and O5": "4 Pb (2 at 2.13 to 2.14 and 2 at 2.57 to 2.58 Å, the nearest two 125 to 126° apart)", "O6 and O7": "1 Sb at 1.98 to 1.99 Å and 3 Pb (1 at 2.17 to 2.20 and 2 at 2.62 to 2.74 Å)"}, "shortest_distances_of_other_pairs_Å": {"Pb–Pb": 3.75, "Pb–Sb": 3.79, "Sb–Sb": 3.81}, "lowest_mixture_of_other_formulas": [{"formula": "Pb3O4", "space_group": "P4_2/mbc", "share_of_atoms": 0.5, "formation_energy_eV_per_atom": -1.166, "structure_is_from": "the Materials Project"}, {"formula": "PbSb2O6", "space_group": "P-31m", "share_of_atoms": 0.429, "formation_energy_eV_per_atom": -1.552, "structure_is_from": "the Materials Project"}, {"formula": "PbO2", "space_group": "P4_2/mnm", "share_of_atoms": 0.071, "formation_energy_eV_per_atom": -0.964, "structure_is_from": "the Materials Project"}], "energy_above_that_mixture_meV_per_atom": -33}, "structure": {"cell": {"a": 7.583, "b": 7.647, "c": 10.816}, "sites": [["Pb", "4c", 0.2499, 0, 0], ["Pb", "4c", 0.2528, 0, 0.4992], ["Pb", "4d", 0, 0.2466, 0.7467], ["Sb", "4d", 0, 0.2506, 0.2513], ["O", "2a", 0, 0, 0.3094], ["O", "2a", 0, 0, 0.6165], ["O", "2a", 0, 0, 0.9081], ["O", "2b", 0, 0.5, 0.1942], ["O", "2b", 0, 0.5, 0.589], ["O", "8e", 0.1893, 0.2866, 0.3743], ["O", "8e", 0.192, 0.2149, 0.1283]], "relaxed_in": "r²SCAN", "before_relaxation": {"source": "a guess, made by putting other elements into another crystal's structure, and relaxing or resizing it with learned potentials", "space_group": "Imm2", "cell": {"a": 7.585, "b": 7.648, "c": 10.819}, "sites": [["Pb", "4c", 0.2495, 0, 0], ["Pb", "4c", 0.253, 0, 0.4979], ["Pb", "4d", 0, 0.2473, 0.7464], ["Sb", "4d", 0, 0.2508, 0.2513], ["O", "2a", 0, 0, 0.3111], ["O", "2a", 0, 0, 0.6167], ["O", "2a", 0, 0, 0.9083], ["O", "2b", 0, 0.5, 0.1929], ["O", "2b", 0, 0.5, 0.5887], ["O", "8e", 0.1894, 0.2864, 0.3749], ["O", "8e", 0.1924, 0.2144, 0.1285]]}}, "notes_on_the_results": {"notes": ["Through its 6 O, Pb1 shares edges with 6 Pb, and corners with 2 Pb (Pb–O–Pb 125 to 126°) and 4 Sb. Through its 7 O, Pb2 shares edges with 5 Pb and 4 Sb, and corners with 3 Pb. Through its 7 O, Pb3 shares edges with 7 Pb and 2 Sb, and corners with 3 Pb. Through its 6 O, Sb shares edges with 6 Pb, and corners with 4 Pb and 2 Sb (Sb–O–Sb 144°).", "The relaxed crystal is itself among the listed phases, one built by analogy with a form of Pb₄Zr₂Sb₂O₁₃.", "No moments survive from a start with parallel spins.", "The band gap is indirect, from a point near k = (0.58, 0.04, 0.03) to Γ. The least direct gap lies at Γ. Here k is in the reciprocal axes of the conventional cell."]}, "run_times": {"relaxation_and_ground_state": ["The learned potential PET-MAD, first guess at the structure, which DFT may not use (21 atoms): 13 s on 4 vCPUs (AMD EPYC).", "r²SCAN single point, 3 runs (21 atoms): from 36 s (3×3×3 k-mesh) to 54 s (5×5×5 k-mesh) on 4 vCPUs (Intel Xeon), summing to 2.4 min.", "r²SCAN relaxation (21 atoms, 3×3×3 k-mesh, 7 steps): 67 s on 4 vCPUs (Intel Xeon).", "r²SCAN single point with band energies (21 atoms, 3×3×3 k-mesh, bands at 55 k-points): 13 s on 16 vCPUs (Intel Xeon).", "r²SCAN single point with band energies, 2 runs (21 atoms, 3×3×3 k-mesh): 46 s (bands at 15 k-points) and 49 s (bands at 20 k-points) on 4 vCPUs (Intel Xeon).", "r²SCAN+SOC single point with band energies (21 atoms, 3×3×3 k-mesh, bands at 10 k-points): 41 s on 16 vCPUs (Intel Xeon).", "Together these used 36 vCPU-minutes."]}}